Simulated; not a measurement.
{"formula": "C4H6AgN3", "space_group": "I-42d", "property": "point defect", "of": {"defect": "N vacancy", "site_is_one_of": [["N", "8d", 0.0233, 0.25, 0.125], ["N", "16e", 0.1183, 0.7194, 0.2301]]}, "method": {"name": "DD-RSH-CAM supercell at one k-point, with the atoms held where r²SCAN+rVV10 left them after a search in PBEsol, and corrected for its size", "program": "VASP 6.6.1, with our DFT code for the band gap and the permittivities, and pydefect 0.10.1 for the correction", "known_error": "Seven anion vacancies' levels were 0.2 eV from measured ones on average."}, "notes": ["Charges from +3 to −1 were calculated, in a supercell of 112 atoms whose images lie 9.8 Å apart. There, at one mean-value k-point, away from Γ, VASP relaxed 15 defect structures with PBEsol, and then, with r²SCAN+rVV10, the best at each charge that the defect held. A relaxation stops, often at its first step in the second functional, once it is predicted to gain under 4 meV more in the first or 8 meV in the second, and that gain is counted. One that runs out of steps may have up to 50 meV left. The size correction (after Kumagai and Oba) uses a static permittivity of 3.3 to 4.2 by axis.", "Only the nearest neighbours are listed, so longer bonds may be left out.", "The remaining notes are on the crystal's structure and ground state.", "The gap in r²SCAN+rVV10 is typically 20 to 30% too narrow, by our tests."], "caution": "Some of these results are doubtful; see the notes after them.", "structure": {"cell": {"a": 14.864, "c": 4.901}, "sites": [["Ag", "8d", 0.1836, 0.25, 0.125], ["C", "16e", 0.0027, 0.639, 0.5018], ["C", "16e", 0.0325, 0.7025, 0.2869], ["N", "8d", 0.0233, 0.25, 0.125], ["N", "16e", 0.1183, 0.7194, 0.2301], ["H", "16e", 0.0483, 0.17, 0.6186], ["H", "16e", 0.0278, 0.0789, 0.8372], ["H", "16e", 0.0597, 0.619, 0.6281]], "relaxed_in": "r²SCAN+rVV10", "starting_structure": "a measured one from the Crystallography Open Database"}, "values": {"host_band_gap_eV": 6.44, "stable_charges": [1, 0, -1], "transition_levels": [{"charges": "+1/0", "above_valence_band_eV": 2.45, "below_conduction_band_eV": 3.99}, {"charges": "0/-1", "above_valence_band_eV": 4.66, "below_conduction_band_eV": 1.79}]}, "ground_state": {"method": "r²SCAN+rVV10", "program": "our DFT code", "energy_above_hull_meV_per_atom": 179, "magnetic_order": "none"}, "notes_on_the_results": {"notes": ["VASP then ran DD-RSH-CAM on three of the defect's structures and on the perfect cell, with the atoms held. Those are the states that were stable in r²SCAN or might become so, and the hybrid hasn't tested any other charge. The valence-band top is the perfect cell's highest level, moved by r²SCAN's step from its k-point to the true top, and the gap of 6.4 eV is DD-RSH-CAM's by our DFT code. DD-RSH-CAM's share of exact exchange falls from 100% at short range to 33% at long range, which is the inverse of the crystal's electronic permittivity, and is half way between at 0.4 Å.", "As the Fermi level rises through the gap, the defect's charge goes from +1 to 0, then −1. (+1/0) lies 2.45 eV above the valence-band top and 3.99 eV below the conduction-band bottom. (0/−1) lies 4.66 eV above the valence-band top and 1.79 eV below the conduction-band bottom.", "Counting from the valence-band top, the study from r²SCAN+rVV10's energies, in HSE06's gap of 4.3 eV, has (+1/0) at 1.06 eV; (0/−1) at 2.82 eV. That puts (+1/0) 3.21 eV and (0/−1) 1.45 eV below HSE06's conduction-band bottom.", "At a charge of +1, its 2 nearest C (at first 1.35 Å away) move about 0.1 Å inwards. At a charge of 0, with one unpaired electron and 87% of the atoms' spin on two C and two N, its 2 nearest C (at first 1.35 Å away) move about 0.2 Å inwards. At a charge of −1, one H atom nearby moves 1.0 Å towards the site, and then has 1 C at 1.10 Å, while 9 other H atoms move 0.6 to 1.0 Å.", "At a charge of +1, DD-RSH-CAM leaves a force of 2.0 eV/Å, net of any in the perfect cell, on an atom, so that state might gain up to some tenths of an eV by relaxing.", "It didn't settle on every site, so a lower one may have been missed.", "The remaining notes are on the crystal's structure and ground state.", "Its volume ends 7% smaller than in the measured structure from which it began.", "Learned potentials relaxed some other structures of this formula and put them higher, and DFT didn't calculate them, so one may still be lower."]}, "run_times": {"this_property": ["Our DFT code, r²SCAN DFPT permittivity and Born charges with their ground state (56 atoms, 24 k-points, further k-points of its own for the field's response): 17 s on 16 vCPUs (AMD EPYC).", "Our DFT code, RPA@r²SCAN dielectric matrix at one q-point with its ground state (56 atoms, 3 k-points, 2,258 empty bands, 100 eV screening cutoff): 2.9 min on 16 vCPUs (AMD EPYC).", "Our DFT code, DD-RSH-CAM single point (56 atoms, 24 k-points): 4.8 min on 16 vCPUs (AMD EPYC).", "Our DFT code, r²SCAN single point (56 atoms, 24 k-points): 21 s on 4 vCPUs (AMD EPYC).", "Our DFT code, r²SCAN single point (56 atoms, 81 k-points): 20 s on 16 vCPUs (AMD EPYC).", "Our DFT code, r²SCAN single point with band energies, 2 runs (56 atoms, 24 k-points): 15 s (bands at 9 k-points) and 26 s (bands at 22 k-points) on 16 vCPUs (AMD EPYC).", "Our DFT code, HSE06 single point (56 atoms, 24 k-points): 3.0 min on 16 vCPUs (AMD EPYC).", "Our DFT code, r²SCAN single point with band energies (56 atoms, 40 k-points, bands at 4 k-points): 13 s on 16 vCPUs (AMD EPYC).", "Our DFT code, r²SCAN DFPT Γ-point phonons, permittivity and Born charges with their ground state (56 atoms, 24 k-points, further k-points of its own for the field's response): 2.2 min on 16 vCPUs (AMD EPYC).", "pydefect, finite-size charge corrections, 18 runs: 2 to 3 s each on 4 vCPUs, summing to 42 s.", "Its runs, timed or not, include those on the perfect crystal, and the semilocal search for the defect's structures."]}}